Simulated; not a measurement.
{"formula": "Sc2Pd3Cu", "space_group": "P-3m1", "property": "orbital make-up of the electronic states", "method": {"name": "r²SCAN, with Löwdin's projections of the states", "program": "our DFT code", "known_error": "In our tests on 61 crystals, our DFT code and VASP agreed within 0.05 eV on a centre and 1 point on a share nine times in ten, but another choice of orbitals often changes a share by 10 to 60% of itself, and typically moves a centre by 0.1 eV, or by 0.3 for an early metal's d and 0.7 for a metal's p."}, "notes": ["Our DFT code projects the states on free atoms' orbitals, made orthogonal by Löwdin's method, and our own script averages over energy, so counts and shares are approximate.", "A shell's centre is the mean energy of the middle 80% of its filled states, over all its element's atoms, and its marks are the means around their 10% and 90% points. Its count includes its share of the bonds, so a formally empty shell has one too.", "Energies are from the Fermi level, and states are counted down to −12 eV, or −17 for Sc 3d. A shell may have gaps between its marks, so its centre is a mean and needn't be a level. Weight in a distant band can pull a mark far out, and the centre too.", "Densities of states are of both spins, and are converged to about 5%, except beside narrow peaks and in dips. Those at the Fermi level are averaged over about 0.1 eV, so beside a steep edge they take in its tail.", "The rest of the states lies in shells that aren't named, such as most elements' outer s, or in no orbital, as between the atoms. Most metals' empty p shells aren't projected on, so their neighbours' counts and shares take in part of that weight.", "The d shell of Sc is wide enough to take in part of the neighbours' states, so its weight in the filled states and at the Fermi level can be too high."], "structure": {"cell": {"a": 4.508, "c": 11.021}, "sites": [["Sc", "1a", 0, 0, 0], ["Sc", "1b", 0, 0, 0.5], ["Sc", "2d", "1/3", "2/3", 0.1872], ["Pd", "2c", 0, 0, 0.253], ["Pd", "2d", "1/3", "2/3", 0.4273], ["Pd", "2d", "1/3", "2/3", 0.9179], ["Cu", "2d", "1/3", "2/3", 0.669]], "relaxed_in": "r²SCAN", "starting_structure": "a calculated one from the Alexandria database"}, "values": {"filled_shells": {"Sc 3d": {"electrons_per_atom": 1.7, "centre_eV": -2.76, "lower_mark_eV": -4.8, "upper_mark_eV": -0.3}, "Pd 4d": {"electrons_per_atom": 9.3, "centre_eV": -3.58, "lower_mark_eV": -4.7, "upper_mark_eV": -2.1}, "Cu 3d": {"electrons_per_atom": 9.8, "centre_eV": -2.47, "lower_mark_eV": -4.0, "upper_mark_eV": -1.8}}, "states_at_the_fermi_level_per_eV_per_atom": 0.59, "mean_states_per_eV_per_atom_in_ranges_from_the_fermi_level": {"−1.5 to 0 eV": 0.4, "−0.3 to 0 eV": 0.56, "0 to 0.3 eV": 0.53, "0 to 1.5 eV": 0.72}, "shares_at_the_fermi_level_percent": {"Sc 3d": 47, "Pd 4d": 17, "Cu 3d": 3, "the rest": 33}, "states_at_the_fermi_level_per_eV_per_atom_of_its_element": {"Sc 3d": 0.84, "Pd 4d": 0.2, "Cu 3d": 0.12}}, "ground_state": {"method": "r²SCAN", "program": "our DFT code", "energy_above_hull_meV_per_atom": 61, "magnetic_order": "none"}, "notes_on_the_results": {"notes": ["Within 1.5 eV of the Fermi level the density of states, per eV and atom and averaged over about 0.1 eV, is highest (1.08) at +1.25 eV. Within 1.5 eV of the Fermi level it is lowest (0.26) at −0.70 eV."]}, "run_times": {"this_property": ["Our DFT code, r²SCAN single point with density of states (12 atoms, 324 k-points, 1,734-point k-mesh for the density of states): 23 s on 16 vCPUs (AMD EPYC)."]}}